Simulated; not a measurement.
{"film": "phosphosilicate glass with one P to eight Si", "gas": "NH₃", "bond": "P=O", "reaction": "P=O + NH₃ → P(NH₂)–OH, an addition that leaves a single bond", "method": "Plane-wave PAW DFT in VASP 6.6.1, at Γ, in fixed periodic cells with one molecule and no spin. The learned potential PET-MAD, with D3(BJ), proposed paths from each bond's roomiest sides, chose the bonds that DFT repeats, and chose the optimiser's steps. r²SCAN+rVV10 converged every minimum and saddle on its own forces at 400 eV, and relaxed down both sides of each saddle. Vibrations, and the energies that an outcome or a doubt quotes, are also at those settings. The other energies are single points at those structures, at 600 eV and with harder PAW datasets for most non-metals, in r²SCAN+rVV10, r²SCAN, rev-vdW-DF2 and PBE0-D3(BJ), of which the last three may prefer other structures. The top and the products were also tried as a triplet and with opposed spins, in r²SCAN+rVV10.", "cells": "The film is modelled by 5 periodic cells, with no surface, which were chosen from 12 for a low energy and a wide gap. Each was built from chosen groups, with no dangling bond, by Wooten, Winer and Weaire's bond switching on our own rough springs, at a chosen 2.2 g/cm³, so its chemistry is assumed, and a deposited film has more defects. The learned potential PET-MAD-S 1.6 then relaxed each, with or without a brief anneal, and kept whichever of 50 or more local disturbances lowered it, and r²SCAN+rVV10 relaxed it to zero stress. This record uses 5 of them, with their atoms relaxed again in VASP.", "atoms_in_a_cell": {"Si": 32, "P": 4, "O": 74}, "check_against_measurements": "These reactions missed our check against the literature, which is thin, and covers only H₂O and H₂ at Si–O, Ge–O, Si–Si and Si–N. With zero-point energies, r²SCAN+rVV10's lowest energies of reaction were 0.5 to 1.6 eV under four measured enthalpies, in silica, a sodium silicate and amorphous silicon, with one sign right. That mean error of 1.1 eV, or 530% of their size, misses both our first mark of 35% and the looser 0.3 eV that replaced it. Looking afterwards, we found each measured value between our lowest and typical ones, so these quickly made cells' most strained bonds are probably weaker than those that such measurements see. Only two of three measured orders were right, as H₂ came out harder to free from silicon than from its nitride. Two barriers met their mark of 25% on average, which says little: H₂'s release from silicon was 36% too high, and SiO₂'s typical barrier for H₂O matched a value that a model only extrapolates from the growth of cracks.", "known_errors": "In 14 such reactions of small molecules, all four functionals put the top too low against CCSD(T), by 0.16 to 0.23 eV on average (12 to 18%). So their agreement doesn't bound the error, and a rate may be 10³ to 10⁴ times too high at 25 °C, though tunnelling would raise the true one. Their energies of reaction were 0.03 to 0.05 eV off (4 to 8%). At 26 bonds in films, none of them a sulphide or selenide, our second DFT code agreed in r²SCAN+rVV10 to about 0.01 eV (1 to 2%). So did a 2×2×2 mesh, but for In₂O₃ and silicon's Si–Si, where it was 0.05 to 0.08 eV higher (3 to 13%). The search can miss the molecule's lowest pose near a bond, which leaves a barrier too low. The rest is by the learned potential. In a cell twice as wide, tops moved by 0.05 eV on average (3%) and products by 0.08 eV (13%), mostly down. The choice of random bonds leaves a typical value unsure by about 0.2 eV (11% of a top, and 27% of an energy of reaction), and a lowest value depends on these cells' few most strained bonds. In eight cases of silicon's compounds with no metal, a search with twice the effort moved no lowest or median top or energy of reaction by over 0.07 eV (7% of their mean size).", "definitions": "The molecule H–Y splits across one of the film's bonds M–X, to give M–Y and X–H. Here M is P, X is O, and Y is the molecule's N. Energies over the free gas include the strain of making room in a cell of fixed volume, which a surface would spare, and which can outweigh the bonds' own energies in a dense film or for a large molecule. The molecule reacts alone, inside the film. A second molecule, a surface, a charge or a radical can lower the barrier greatly. Other reactions, as where H goes to an atom that isn't bonded to M, weren't searched, and may be easier or end lower. These products too may lie lower once they have moved further apart. The top is the path's highest saddle, and the barrier counts from the lowest minimum found before it, which is usually the intact molecule near the bond or bound to M. Its way through the film to that minimum isn't included, and may be the slower step. The potential also proposed other forms of the molecule and of the products near the path's two ends, and the ways between those and the path weren't followed. The energy of reaction is that of the products' lowest form found. Where the film relaxed lower once the gas was taken away, energies count from that. Rates are for one bond, by harmonic transition-state theory, with no tunnelling or back reaction. Only the molecule, M, X and X's own H vibrate, none more softly than 60 cm⁻¹. A prefactor goes with the barrier as given, and so holds the zero-point term. The rate at 1 bar is the rate once there times the chance that a molecule is there, in equilibrium with an ideal gas, and free energies have each gas at 1 bar. The film needn't last at these temperatures.", "search": "The cells have 20 such bonds. The potential searched 20 at random. At the random ones it found a saddle at 20. Those counts aren't DFT's. The additions with which this gas's paths at P–O begin were tried too. The run times include the searches at P–O, for this gas and for like ones, and count these tries among those from other gases' saddles. A bond's products may be those of another path there, with Y on another side of P.", "summary_eV": {"the lowest top over the free gas": {"r²SCAN+rVV10": 0.88, "r²SCAN": 1.15, "rev-vdW-DF2": 0.82, "PBE0-D3(BJ)": 0.9, "note": "M and X stay bonded."}, "the barrier at the bond with the lowest top": {"r²SCAN+rVV10": 1.81, "r²SCAN": 1.83, "rev-vdW-DF2": 1.64, "PBE0-D3(BJ)": 1.82, "note": "M and X stay bonded."}, "the lowest energy of reaction": {"r²SCAN+rVV10": -0.03, "r²SCAN": 0.26, "rev-vdW-DF2": 0.0, "PBE0-D3(BJ)": 0.04, "note": "M and X stay bonded."}, "a typical top over the free gas": {"r²SCAN+rVV10": 1.4, "r²SCAN": 1.65, "rev-vdW-DF2": 1.27, "PBE0-D3(BJ)": 1.45, "note": "It's over 3 bonds. M and X stay bonded at 3 of them. A doubt at one of them: The path's stretches weren't all joined by saddles' own descents, so it may have a further hump."}, "a typical barrier": {"r²SCAN+rVV10": 1.79, "r²SCAN": 1.79, "rev-vdW-DF2": 1.54, "PBE0-D3(BJ)": 1.76, "note": "It's over 3 bonds. M and X stay bonded at 3 of them. A doubt at one of them: The path's stretches weren't all joined by saddles' own descents, so it may have a further hump."}, "a typical energy of reaction": {"r²SCAN+rVV10": 0.56, "r²SCAN": 0.8, "rev-vdW-DF2": 0.56, "PBE0-D3(BJ)": 0.56, "note": "It's over 3 bonds. M and X stay bonded at 3 of them."}}, "methods_agree_on": {"the sign of the lowest energy of reaction": false, "the sign of a typical energy of reaction": true, "the order of the bonds' tops": false, "the order of their energies of reaction": true}, "bonds": [{"cell": 1, "atoms_M_and_X": [33, 107], "chosen_for": "low products", "outcome": "The path has one saddle. The molecule rests on another atom than M, and the barrier includes its move from there, where it may split more easily. The products' lowest form is 0.63 eV under the path's own end. M and X stay bonded in the products.", "over_the_free_gas_and_the_bare_film_eV": {"before the top": {"r²SCAN+rVV10": -0.78, "r²SCAN": -0.51, "rev-vdW-DF2": -0.72, "PBE0-D3(BJ)": -0.73}, "top": {"r²SCAN+rVV10": 1.23, "r²SCAN": 1.49, "rev-vdW-DF2": 1.21, "PBE0-D3(BJ)": 1.28}, "products": {"r²SCAN+rVV10": -0.03, "r²SCAN": 0.26, "rev-vdW-DF2": 0.0, "PBE0-D3(BJ)": 0.04}}, "barrier_eV": {"r²SCAN+rVV10": 2.0, "r²SCAN": 2.0, "rev-vdW-DF2": 1.92, "PBE0-D3(BJ)": 2.01}, "r²SCAN+rVV10": {"zero-point_energies_to_add_eV": {"before the top": 0.18, "top": 0.01, "products": 0.12}, "top's_imaginary_wavenumber_with_the_rest_of_the_film_held_per_cm": 1322, "bare_film": {"M's_neighbours_Å": "O 1.45, O 1.55, O 1.58, O 1.60", "X's_neighbours_Å": "P 1.45", "distances_Å": {"M–X": 1.45}, "Bader_charges": {"M": 3.76, "X": -1.44}, "gap_at_Γ_eV": {"r²SCAN+rVV10": 5.77, "PBE0-D3(BJ)": 7.79}}, "before the top": {"distances_Å": {"M–X": 1.45, "M–Y": 3.61, "Y–H": 1.03, "X–H": 1.91}, "Bader_charges": {"M": 3.77, "X": -1.46, "Y": -1.42, "H": 0.49}, "Y's_neighbours_Å": "H 1.02, H 1.03, H 1.03, Si 1.97", "other_bonds_changed": {"made": {"Si–N(Y)": 1}}, "gap_at_Γ_eV": {"r²SCAN+rVV10": 5.22, "PBE0-D3(BJ)": 7.24}}, "top": {"distances_Å": {"M–X": 1.54, "M–Y": 1.89, "Y–H": 1.31, "X–H": 1.23}, "Bader_charges": {"M": 3.68, "X": -1.39, "Y": -1.43, "H": 0.58}, "gap_at_Γ_eV": {"r²SCAN+rVV10": 5.13, "PBE0-D3(BJ)": 7.11}}, "products": {"distances_Å": {"M–X": 1.67, "M–Y": 1.61, "Y–H": 2.88, "X–H": 0.98}, "Bader_charges": {"M": 3.72, "X": -1.43, "Y": -1.65, "H": 0.66}, "Y's_neighbours_Å": "H 1.01, H 1.01, P 1.61", "gap_at_Γ_eV": {"r²SCAN+rVV10": 5.43, "PBE0-D3(BJ)": 7.45}}, "rates": {"25 °C": {"log10_prefactor_per_s": 15.9, "log10_rate_once_there_per_s": -18.0, "log10_rate_at_1_bar_per_s": -18.0, "its_range_over_the_methods": [-20.3, -16.7], "free_energy_of_reaction_eV": 0.56}, "400 °C": {"log10_prefactor_per_s": 14.6, "log10_rate_once_there_per_s": -0.4, "log10_rate_at_1_bar_per_s": -4.4, "its_range_over_the_methods": [-6.4, -4.3], "free_energy_of_reaction_eV": 1.19}, "900 °C": {"log10_prefactor_per_s": 14.2, "log10_rate_once_there_per_s": 5.6, "log10_rate_at_1_bar_per_s": -0.3, "its_range_over_the_methods": [-1.5, -0.3], "free_energy_of_reaction_eV": 1.99}}}}, {"cell": 2, "atoms_M_and_X": [34, 108], "chosen_for": "being typical", "outcome": "The path has 2 saddles. The barrier counts from another minimum of the molecule's, which lies 0.06 eV under the path's start. With the rest of the film held, the reacting atoms have no unstable vibration at the top, so their softest stands in for it, and any rate is rougher. M and X stay bonded in the products.", "over_the_free_gas_and_the_bare_film_eV": {"before the top": {"r²SCAN+rVV10": -0.35, "r²SCAN": -0.09, "rev-vdW-DF2": -0.2, "PBE0-D3(BJ)": -0.24}, "top": {"r²SCAN+rVV10": 1.43, "r²SCAN": 1.7, "rev-vdW-DF2": 1.22, "PBE0-D3(BJ)": 1.48}, "products": {"r²SCAN+rVV10": 0.52, "r²SCAN": 0.76, "rev-vdW-DF2": 0.51, "PBE0-D3(BJ)": 0.51}}, "barrier_eV": {"r²SCAN+rVV10": 1.78, "r²SCAN": 1.79, "rev-vdW-DF2": 1.42, "PBE0-D3(BJ)": 1.72}, "r²SCAN+rVV10": {"zero-point_energies_to_add_eV": {"before the top": 0.1, "top": 0.1, "products": 0.13}, "each_step's_start,_saddle_and_end_over_the_path's_start,_at_the_search's_settings,_eV": [[0.0, 1.26, 1.26], [1.26, 1.7, 0.79]], "bare_film": {"M's_neighbours_Å": "O 1.46, O 1.56, O 1.56, O 1.57", "X's_neighbours_Å": "P 1.46", "distances_Å": {"M–X": 1.46}, "Bader_charges": {"M": 3.77, "X": -1.47}, "gap_at_Γ_eV": {"r²SCAN+rVV10": 5.94, "PBE0-D3(BJ)": 7.93}}, "before the top": {"distances_Å": {"M–X": 1.46, "M–Y": 3.57, "Y–H": 1.02, "X–H": 3.84}, "Bader_charges": {"M": 3.77, "X": -1.48, "Y": -1.2, "H": 0.4}, "Y's_neighbours_Å": "H 1.02, H 1.02, H 1.02", "gap_at_Γ_eV": {"r²SCAN+rVV10": 5.23, "PBE0-D3(BJ)": 7.11}}, "top": {"distances_Å": {"M–X": 1.58, "M–Y": 1.92, "Y–H": 2.62, "X–H": 0.97}, "Bader_charges": {"M": 3.68, "X": -1.42, "Y": -1.53, "H": 0.67}, "other_bonds_changed": {"made": {"Si–N(Y)": 1}}, "gap_at_Γ_eV": {"r²SCAN+rVV10": 5.68, "PBE0-D3(BJ)": 7.67}}, "products": {"distances_Å": {"M–X": 1.62, "M–Y": 1.63, "Y–H": 3.4, "X–H": 0.97}, "Bader_charges": {"M": 3.75, "X": -1.41, "Y": -1.6, "H": 0.66}, "Y's_neighbours_Å": "H 1.01, H 1.01, P 1.63", "gap_at_Γ_eV": {"r²SCAN+rVV10": 5.65, "PBE0-D3(BJ)": 7.53}}, "rates": {"25 °C": {"log10_prefactor_per_s": 11.9, "log10_rate_once_there_per_s": -18.1, "log10_rate_at_1_bar_per_s": -21.2, "its_range_over_the_methods": [-25.7, -17.6], "free_energy_of_reaction_eV": 1.1}, "400 °C": {"log10_prefactor_per_s": 11.7, "log10_rate_once_there_per_s": -1.6, "log10_rate_at_1_bar_per_s": -7.0, "its_range_over_the_methods": [-9.0, -5.4], "free_energy_of_reaction_eV": 1.71}, "900 °C": {"log10_prefactor_per_s": 11.6, "log10_rate_once_there_per_s": 4.0, "log10_rate_at_1_bar_per_s": -2.0, "its_range_over_the_methods": [-3.2, -1.1], "free_energy_of_reaction_eV": 2.48}}}, "doubts": ["Some of these results are doubtful; see the notes after them."], "notes_on_the_results": {"doubts": ["The path's stretches weren't all joined by saddles' own descents, so it may have a further hump."]}}, {"cell": 2, "atoms_M_and_X": [35, 109], "chosen_for": "being typical", "outcome": "The path has one saddle. The barrier counts from another minimum of the molecule's, which lies 0.06 eV under the path's start. The products' lowest form is 0.35 eV under the path's own end. M and X stay bonded in the products.", "over_the_free_gas_and_the_bare_film_eV": {"top": {"r²SCAN+rVV10": 1.36, "r²SCAN": 1.6, "rev-vdW-DF2": 1.28, "PBE0-D3(BJ)": 1.42}, "products": {"r²SCAN+rVV10": 0.57, "r²SCAN": 0.81, "rev-vdW-DF2": 0.58, "PBE0-D3(BJ)": 0.55}}, "r²SCAN+rVV10": {"zero-point_energies_to_add_eV": {"before the top": 0.08, "top": -0.02, "products": 0.12}, "top's_imaginary_wavenumber_with_the_rest_of_the_film_held_per_cm": 1229, "bare_film": {"M's_neighbours_Å": "O 1.45, O 1.57, O 1.57, O 1.58", "X's_neighbours_Å": "P 1.45", "distances_Å": {"M–X": 1.45}, "Bader_charges": {"M": 3.76, "X": -1.47}, "gap_at_Γ_eV": {"r²SCAN+rVV10": 5.94, "PBE0-D3(BJ)": 7.93}}, "before the top": {"distances_Å": {"M–X": 1.46, "M–Y": 3.46, "Y–H": 1.02, "X–H": 2.61}, "Bader_charges": {"M": 3.76, "X": -1.47, "Y": -1.2, "H": 0.41}, "Y's_neighbours_Å": "H 1.02, H 1.02, H 1.02", "gap_at_Γ_eV": {"r²SCAN+rVV10": 4.57, "PBE0-D3(BJ)": 6.46}}, "top": {"distances_Å": {"M–X": 1.56, "M–Y": 1.93, "Y–H": 1.35, "X–H": 1.18}, "Bader_charges": {"M": 3.68, "X": -1.4, "Y": -1.39, "H": 0.58}, "gap_at_Γ_eV": {"r²SCAN+rVV10": 4.97, "PBE0-D3(BJ)": 6.86}}, "products": {"distances_Å": {"M–X": 1.68, "M–Y": 1.64, "Y–H": 2.78, "X–H": 0.97}, "Bader_charges": {"M": 3.74, "X": -1.42, "Y": -1.56, "H": 0.65}, "Y's_neighbours_Å": "H 1.01, H 1.01, P 1.64", "gap_at_Γ_eV": {"r²SCAN+rVV10": 5.6, "PBE0-D3(BJ)": 7.49}}, "rates": {"25 °C": {"log10_prefactor_per_s": 13.8, "its_range_over_the_methods": [-21.6, -16.2], "free_energy_of_reaction_eV": 1.14}, "400 °C": {"log10_prefactor_per_s": 12.8, "log10_rate_at_1_bar_per_s": -4.9, "its_range_over_the_methods": [-6.7, -4.3], "free_energy_of_reaction_eV": 1.76}, "900 °C": {"log10_prefactor_per_s": 12.5, "log10_rate_at_1_bar_per_s": -0.4, "its_range_over_the_methods": [-1.4, -0.1], "free_energy_of_reaction_eV": 2.53}}}}, {"cell": 3, "atoms_M_and_X": [34, 108], "chosen_for": "a low top", "outcome": "The path has one saddle. The barrier counts from another minimum of the molecule's, which lies 0.13 eV under the path's start. That minimum was found close by in another search, which may not be among these runs. The molecule rests on another atom than M, and the barrier includes its move from there, where it may split more easily. The products' lowest form is 0.15 eV under the path's own end. M and X stay bonded in the products.", "over_the_free_gas_and_the_bare_film_eV": {"before the top": {"r²SCAN+rVV10": -0.74, "r²SCAN": -0.5, "rev-vdW-DF2": -0.65, "PBE0-D3(BJ)": -0.72}, "top": {"r²SCAN+rVV10": 1.11, "r²SCAN": 1.37, "rev-vdW-DF2": 1.08, "PBE0-D3(BJ)": 1.12}, "products": {"r²SCAN+rVV10": 0.77, "r²SCAN": 1.04, "rev-vdW-DF2": 0.73, "PBE0-D3(BJ)": 0.77}}, "barrier_eV": {"r²SCAN+rVV10": 1.85, "r²SCAN": 1.87, "rev-vdW-DF2": 1.73, "PBE0-D3(BJ)": 1.84}, "r²SCAN+rVV10": {"zero-point_energies_to_add_eV": {"before the top": 0.17, "top": 0.1, "products": 0.16}, "top's_imaginary_wavenumber_with_the_rest_of_the_film_held_per_cm": 23, "bare_film": {"M's_neighbours_Å": "O 1.46, O 1.54, O 1.56, O 1.57", "X's_neighbours_Å": "P 1.46", "distances_Å": {"M–X": 1.46}, "Bader_charges": {"M": 3.77, "X": -1.48}, "gap_at_Γ_eV": {"r²SCAN+rVV10": 5.85, "PBE0-D3(BJ)": 7.85}}, "before the top": {"distances_Å": {"M–X": 1.46, "M–Y": 4.84, "Y–H": 1.02, "X–H": 3.37}, "Bader_charges": {"M": 3.77, "X": -1.49, "Y": -1.36, "H": 0.45}, "Y's_neighbours_Å": "H 1.02, H 1.02, H 1.02, Si 1.98", "other_bonds_changed": {"made": {"Si–N(Y)": 1}}, "gap_at_Γ_eV": {"r²SCAN+rVV10": 5.73, "PBE0-D3(BJ)": 7.76}}, "top": {"distances_Å": {"M–X": 1.57, "M–Y": 2.37, "Y–H": 2.16, "X–H": 0.97}, "Bader_charges": {"M": 3.73, "X": -1.42, "Y": -1.51, "H": 0.67}, "other_bonds_changed": {"made": {"Si–N(Y)": 1}}, "gap_at_Γ_eV": {"r²SCAN+rVV10": 4.72, "PBE0-D3(BJ)": 6.62}}, "products": {"distances_Å": {"M–X": 1.61, "M–Y": 1.84, "Y–H": 3.33, "X–H": 0.97}, "Bader_charges": {"M": 3.7, "X": -1.4, "Y": -1.56, "H": 0.65}, "Y's_neighbours_Å": "H 1.02, H 1.02, P 1.84, Si 2.02", "other_bonds_changed": {"made": {"Si–N(Y)": 1}}, "gap_at_Γ_eV": {"r²SCAN+rVV10": 5.6, "PBE0-D3(BJ)": 7.59}}, "atoms_about_M_at_the_top_Å": "P(M) 0.00 0.00 0.00; O 1.23 0.78 -0.42; O -1.29 0.56 -0.66; O -0.19 0.45 1.49; O(X) 0.00 -1.55 0.26; H(H) 0.38 -2.02 -0.51; N(Y) 0.54 -0.68 -2.20; Si 1.84 0.66 -2.10; H -0.23 -0.52 -2.85; Si -2.85 0.05 -0.57; Si 0.21 -0.14 2.96; H 0.96 -1.57 -2.50; O 2.60 -2.54 -0.54; O 3.08 -0.45 -2.12; O 1.30 1.38 -3.50; O 1.31 -3.84 1.32", "rates": {"25 °C": {"log10_prefactor_per_s": 13.5, "log10_rate_once_there_per_s": -17.8, "log10_rate_at_1_bar_per_s": -17.8, "its_range_over_the_methods": [-20.0, -15.7], "free_energy_of_reaction_eV": 1.4}, "400 °C": {"log10_prefactor_per_s": 13.0, "log10_rate_once_there_per_s": -0.9, "log10_rate_at_1_bar_per_s": -4.5, "its_range_over_the_methods": [-6.5, -4.3], "free_energy_of_reaction_eV": 2.07}, "900 °C": {"log10_prefactor_per_s": 12.9, "log10_rate_once_there_per_s": 4.9, "log10_rate_at_1_bar_per_s": -0.5, "its_range_over_the_methods": [-1.6, -0.4], "free_energy_of_reaction_eV": 2.92}}}, "doubts": ["Some of these results are doubtful; see the notes after them."], "notes_on_the_results": {"doubts": ["The path's stretches weren't all joined by saddles' own descents, so it may have a further hump.", "The path's own end is only 0.17 eV under its top, so the way on to the products' lowest form may pass higher."]}}, {"cell": 4, "atoms_M_and_X": [34, 108], "chosen_for": "a low top", "outcome": "The path has 2 saddles. The barrier counts from another minimum of the molecule's, which lies 0.16 eV under the path's start. The molecule rests on another atom than M, and the barrier includes its move from there, where it may split more easily. With the rest of the film held, the reacting atoms have no unstable vibration at the top, so their softest stands in for it, and any rate is rougher. M and X stay bonded in the products.", "over_the_free_gas_and_the_bare_film_eV": {"before the top": {"r²SCAN+rVV10": -0.93, "r²SCAN": -0.67, "rev-vdW-DF2": -0.82, "PBE0-D3(BJ)": -0.92}, "top": {"r²SCAN+rVV10": 0.88, "r²SCAN": 1.15, "rev-vdW-DF2": 0.82, "PBE0-D3(BJ)": 0.9}, "products": {"r²SCAN+rVV10": 0.51, "r²SCAN": 0.78, "rev-vdW-DF2": 0.47, "PBE0-D3(BJ)": 0.47}}, "barrier_eV": {"r²SCAN+rVV10": 1.81, "r²SCAN": 1.83, "rev-vdW-DF2": 1.64, "PBE0-D3(BJ)": 1.82}, "r²SCAN+rVV10": {"zero-point_energies_to_add_eV": {"before the top": 0.17, "top": 0.1, "products": 0.15}, "each_step's_start,_saddle_and_end_over_the_path's_start,_at_the_search's_settings,_eV": [[0.0, 1.41, 1.21], [1.21, 1.68, 1.33]], "bare_film": {"M's_neighbours_Å": "O 1.45, O 1.55, O 1.55, O 1.59", "X's_neighbours_Å": "P 1.45", "distances_Å": {"M–X": 1.45}, "Bader_charges": {"M": 3.78, "X": -1.47}, "gap_at_Γ_eV": {"r²SCAN+rVV10": 5.48, "PBE0-D3(BJ)": 7.51}}, "before the top": {"distances_Å": {"M–X": 1.46, "M–Y": 3.41, "Y–H": 1.03, "X–H": 2.06}, "Bader_charges": {"M": 3.79, "X": -1.48, "Y": -1.35, "H": 0.51}, "Y's_neighbours_Å": "H 1.02, H 1.02, H 1.03, Si 1.98", "other_bonds_changed": {"made": {"Si–N(Y)": 1}}, "gap_at_Γ_eV": {"r²SCAN+rVV10": 5.56, "PBE0-D3(BJ)": 7.58}}, "top": {"distances_Å": {"M–X": 1.56, "M–Y": 2.36, "Y–H": 2.43, "X–H": 1.01}, "Bader_charges": {"M": 3.68, "X": -1.43, "Y": -1.48, "H": 0.69}, "other_bonds_changed": {"made": {"Si–N(Y)": 1}}, "gap_at_Γ_eV": {"r²SCAN+rVV10": 4.63, "PBE0-D3(BJ)": 6.53}}, "products": {"distances_Å": {"M–X": 1.63, "M–Y": 1.81, "Y–H": 2.46, "X–H": 0.98}, "Bader_charges": {"M": 3.68, "X": -1.41, "Y": -1.6, "H": 0.65}, "Y's_neighbours_Å": "H 1.02, H 1.03, P 1.81, Si 1.96", "other_bonds_changed": {"made": {"Si–N(Y)": 1}}, "gap_at_Γ_eV": {"r²SCAN+rVV10": 5.57, "PBE0-D3(BJ)": 7.6}}, "atoms_about_M_at_the_top_Å": "P(M) 0.00 0.00 0.00; O 0.81 -0.01 -1.32; O -1.17 1.00 -0.24; O(X) 0.34 -1.36 0.67; O 0.78 0.92 1.03; H(H) 0.20 -2.12 0.00; N(Y) -1.95 -1.18 -0.62; H -2.33 -1.54 0.25; Si -2.53 0.45 -1.16; O -1.69 -0.49 2.39; Si 0.67 1.32 2.60; H -1.95 -1.92 -1.31; O 0.18 -2.99 -1.29; O -2.29 0.02 -2.71; O -0.26 -2.84 2.78; O -4.05 0.38 -0.50; P -0.17 -4.34 -1.75; O 1.60 -4.17 1.55", "rates": {"25 °C": {"log10_prefactor_per_s": 13.7, "log10_rate_once_there_per_s": -16.9, "log10_rate_at_1_bar_per_s": -16.9, "its_range_over_the_methods": [-17.2, -14.1], "free_energy_of_reaction_eV": 1.14}, "400 °C": {"log10_prefactor_per_s": 13.1, "log10_rate_once_there_per_s": -0.5, "log10_rate_at_1_bar_per_s": -3.0, "its_range_over_the_methods": [-5.1, -2.6], "free_energy_of_reaction_eV": 1.82}, "900 °C": {"log10_prefactor_per_s": 12.9, "log10_rate_once_there_per_s": 5.1, "log10_rate_at_1_bar_per_s": 0.1, "its_range_over_the_methods": [-1.0, 0.4], "free_energy_of_reaction_eV": 2.69}}}}, {"cell": 5, "atoms_M_and_X": [34, 108], "chosen_for": "being typical", "outcome": "The path has one saddle. The barrier counts from another minimum of the molecule's, which lies 0.05 eV under the path's start. The products' lowest form is 0.25 eV under the path's own end. M and X stay bonded in the products.", "over_the_free_gas_and_the_bare_film_eV": {"before the top": {"r²SCAN+rVV10": -0.52, "r²SCAN": -0.28, "rev-vdW-DF2": -0.46, "PBE0-D3(BJ)": -0.45}, "top": {"r²SCAN+rVV10": 1.4, "r²SCAN": 1.65, "rev-vdW-DF2": 1.31, "PBE0-D3(BJ)": 1.45}, "products": {"r²SCAN+rVV10": 0.59, "r²SCAN": 0.85, "rev-vdW-DF2": 0.6, "PBE0-D3(BJ)": 0.61}}, "barrier_eV": {"r²SCAN+rVV10": 1.92, "r²SCAN": 1.93, "rev-vdW-DF2": 1.77, "PBE0-D3(BJ)": 1.91}, "r²SCAN+rVV10": {"zero-point_energies_to_add_eV": {"before the top": 0.07, "top": -0.01, "products": 0.13}, "top's_imaginary_wavenumber_with_the_rest_of_the_film_held_per_cm": 1226, "bare_film": {"M's_neighbours_Å": "O 1.46, O 1.55, O 1.57, O 1.57", "X's_neighbours_Å": "P 1.46", "distances_Å": {"M–X": 1.46}, "Bader_charges": {"M": 3.77, "X": -1.48}, "gap_at_Γ_eV": {"r²SCAN+rVV10": 5.32, "PBE0-D3(BJ)": 7.32}}, "before the top": {"distances_Å": {"M–X": 1.46, "M–Y": 4.2, "Y–H": 1.02, "X–H": 3.69}, "Bader_charges": {"M": 3.76, "X": -1.48, "Y": -1.21, "H": 0.4}, "Y's_neighbours_Å": "H 1.02, H 1.02, H 1.02", "gap_at_Γ_eV": {"r²SCAN+rVV10": 4.83, "PBE0-D3(BJ)": 6.74}}, "top": {"distances_Å": {"M–X": 1.56, "M–Y": 1.92, "Y–H": 1.34, "X–H": 1.19}, "Bader_charges": {"M": 3.7, "X": -1.41, "Y": -1.41, "H": 0.58}, "gap_at_Γ_eV": {"r²SCAN+rVV10": 4.83, "PBE0-D3(BJ)": 6.75}}, "products": {"distances_Å": {"M–X": 1.68, "M–Y": 1.65, "Y–H": 3.14, "X–H": 0.96}, "Bader_charges": {"M": 3.73, "X": -1.38, "Y": -1.6, "H": 0.62}, "Y's_neighbours_Å": "H 1.01, H 1.01, P 1.65", "gap_at_Γ_eV": {"r²SCAN+rVV10": 5.33, "PBE0-D3(BJ)": 7.32}}, "atoms_about_M_at_the_top_Å": "P(M) 0.00 0.00 0.00; O(X) 1.17 -1.03 -0.07; O -1.36 -0.23 -0.75; O 0.11 1.48 0.58; O -0.61 -0.61 1.41; H(H) 1.49 -0.48 -1.07; N(Y) 0.85 0.57 -1.62; H 1.29 1.50 -1.61; H 0.32 0.48 -2.48; Si -1.88 -1.18 -1.96; Si -1.09 -2.10 1.78; Si 1.07 2.24 1.63; O 3.75 0.35 -0.48; O 3.45 -2.20 -0.70", "rates": {"25 °C": {"log10_prefactor_per_s": 13.2, "log10_rate_once_there_per_s": -19.2, "log10_rate_at_1_bar_per_s": -19.3, "its_range_over_the_methods": [-22.6, -17.2], "free_energy_of_reaction_eV": 1.17}, "400 °C": {"log10_prefactor_per_s": 12.2, "log10_rate_once_there_per_s": -2.1, "log10_rate_at_1_bar_per_s": -5.5, "its_range_over_the_methods": [-7.3, -4.8], "free_energy_of_reaction_eV": 1.8}, "900 °C": {"log10_prefactor_per_s": 11.9, "log10_rate_once_there_per_s": 3.7, "log10_rate_at_1_bar_per_s": -0.8, "its_range_over_the_methods": [-1.9, -0.4], "free_energy_of_reaction_eV": 2.58}}}}], "run_times": ["r²SCAN+rVV10 relaxation of the film alone, in VASP, 5 runs (110 atoms): 235 to 318 s each on 16 vCPUs (AMD EPYC, Intel Xeon).", "a search for the reaction's paths with the learned potential PET-MAD and D3(BJ), 22 runs (112 to 114 atoms): 429 to 12,483 s each on 8 vCPUs (AMD EPYC, Intel Xeon).", "a search for the reaction's paths with the learned potential PET-MAD and D3(BJ), 3 runs (113 atoms): 3,620 to 5,134 s each on 32 vCPUs (AMD EPYC).", "a search from other gases' saddles with the learned potential PET-MAD and D3(BJ), 10 runs (114 atoms): 482 to 3,833 s each on 8 vCPUs (AMD EPYC, Intel Xeon).", "a search for the ways between a path's saddles with the learned potential PET-MAD and D3(BJ), 3 runs (114 atoms): 52 to 235 s each on 8 vCPUs (AMD EPYC, Intel Xeon).", "r²SCAN+rVV10 search for the saddle and its two sides, in VASP, with the learned potential PET-MAD choosing the steps, 6 runs (114 atoms): 1,786 to 3,446 s each on 16 vCPUs (AMD EPYC, Intel Xeon).", "r²SCAN+rVV10 relaxation of the products, in VASP, with the learned potential PET-MAD choosing the steps, 6 runs (114 atoms): 277 to 575 s each on 16 vCPUs (AMD EPYC).", "single points in r²SCAN+rVV10, then rev-vdW-DF2, then r²SCAN, then PBE0-D3(BJ), in VASP, 24 runs (4 to 114 atoms): 165 to 2,377 s each on 16 vCPUs (AMD EPYC, Intel Xeon).", "r²SCAN+rVV10 vibrations of the reacting atoms, by finite differences, in VASP, 24 runs (110 to 114 atoms): 638 to 3,873 s each on 16 vCPUs (AMD EPYC, Intel Xeon).", "r²SCAN+rVV10 single points with no spin, opposed spins and as a triplet, in VASP, 12 runs (114 atoms): 823 to 5,988 s each on 16 vCPUs (AMD EPYC, Intel Xeon).", "r²SCAN+rVV10 relaxation of the film once the gas is taken out, in VASP, with the learned potential PET-MAD choosing the steps, 6 runs (110 atoms): 237 to 737 s each on 16 vCPUs (AMD EPYC, Intel Xeon).", "r²SCAN+rVV10 relaxation and vibrations of the free gas, in VASP (4 atoms): 650 s on 16 vCPUs (Intel Xeon)."]}